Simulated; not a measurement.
{"formula": "TaNiAu", "space_group": "Imm2", "property": "plasma frequency and Fermi velocity", "method": {"name": "r²SCAN", "program": "The DFT code and BoltzTraP2 26.3.1", "known_error": "In our tests on 28 metals, its plasma frequencies missed the measured ones by 13% in the median and were mostly too high, most of all in the magnets Fe and FeSn, at 1.7 and 2.6 times the measured."}, "notes": ["BoltzTraP2 interpolated the bands from 711 irreducible k-points. The sums over the Fermi surface are at 300 K, without spin–orbit coupling. The plasma frequency is Drude's, unscreened. All electrons are taken to have one mean free path λ, which isn't calculated. Correlations that make electrons heavier are left out."], "values": {"plasma_frequency_eV": 4.49, "rms_fermi_velocity_1e5_m_per_s": 4.73, "resistivity_times_mean_free_path_1e-16_ohm_m2": 11.8, "lowest_plasma_frequency_eV": 3.18, "highest_plasma_frequency_eV": 5.97, "resistivity_times_mean_free_path_along_best_axis_1e-16_ohm_m2": 6.82, "resistivity_times_mean_free_path_along_worst_axis_1e-16_ohm_m2": 22.6}, "structure": {"cell": {"a": 2.976, "b": 3.611, "c": 8.391}, "sites": [["Ta", "2a", 0, 0, 0], ["Ni", "2a", 0, 0, 0.3466], ["Au", "2a", 0, 0, 0.6801]], "relaxed_in": "r²SCAN", "starting_structure": "a calculated one from the Alexandria database"}, "ground_state": {"method": "r²SCAN", "program": "dft", "energy_above_hull_meV_per_atom": 56, "magnetic_order": "none"}, "notes_on_the_results": {"notes": ["The plasma frequency is 5.97 eV along a, 3.84 along b and 3.18 along c, with a root mean square of 4.49. On their own k-mesh, these sums have 0.52 states per eV and atom at the Fermi level.", "The resistivity times λ is 6.82 × 10⁻¹⁶ Ω m² along a, 15.9 along b and 22.6 along c, with a harmonic mean of 11.8."]}, "run_times": {"this_property": ["r²SCAN single point with band energies, 3 runs (3 atoms, 1,125 k-points): from 10 s (bands at 320 k-points) to 13 s (bands at 711 k-points) on 4 vCPUs (AMD EPYC), summing to 35 s.", "BoltzTraP2, band interpolation and Boltzmann transport, 2 runs (3 atoms, 3 bands): 5 s (308 irreducible k-points) and 7 s (711 irreducible k-points) on 4 vCPUs (AMD EPYC).", "Together these used 3.1 vCPU-minutes."]}}